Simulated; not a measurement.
{"formula": "Ti4RhIr", "space_group": "P4/mmm", "property": "orbital make-up of the electronic states", "method": {"name": "r²SCAN, with Löwdin's projections of the states", "program": "our DFT code", "known_error": "In our tests on 61 crystals, our DFT code and VASP agreed within 0.05 eV on a centre and 1 point on a share nine times in ten, but another choice of orbitals often changes a share by 10 to 60% of itself, and typically moves a centre by 0.1 eV, or by 0.3 for an early metal's d and 0.7 for a metal's p."}, "notes": ["Our DFT code projects the states on free atoms' orbitals, made orthogonal by Löwdin's method, and our own script averages over energy, so counts and shares are approximate.", "A shell's centre is the mean energy of the middle 80% of its filled states, over all its element's atoms, and its marks are the means around their 10% and 90% points. Its count includes its share of the bonds, so a formally empty shell has one too.", "Energies are from the Fermi level, and states are counted down to −12 eV, or −17 for Ti 3d. A shell may have gaps between its marks, so its centre is a mean and needn't be a level. Weight in a distant band can pull a mark far out, and the centre too.", "Densities of states are of both spins, and are converged to about 5%, except beside narrow peaks and in dips. Those at the Fermi level are averaged over about 0.1 eV, so beside a steep edge they take in its tail.", "The rest of the states lies in shells that aren't named, such as most elements' outer s, or in no orbital, as between the atoms. Most metals' empty p shells aren't projected on, so their neighbours' counts and shares take in part of that weight.", "These states are calculated without spin–orbit coupling, which would split Ir 5d."], "values": {"filled_shells": {"Ti 3d": {"electrons_per_atom": 2.9, "centre_eV": -1.73, "lower_mark_eV": -4.3, "upper_mark_eV": -0.5}, "Rh 4d": {"electrons_per_atom": 8.3, "centre_eV": -3.42, "lower_mark_eV": -4.5, "upper_mark_eV": -1.9}, "Ir 5d": {"electrons_per_atom": 8.0, "centre_eV": -3.72, "lower_mark_eV": -5.0, "upper_mark_eV": -2.0}}, "states_at_the_fermi_level_per_eV_per_atom": 0.38, "mean_states_per_eV_per_atom_in_ranges_from_the_fermi_level": {"−1.5 to 0 eV": 0.96, "−0.3 to 0 eV": 0.45, "0 to 0.3 eV": 0.37, "0 to 1.5 eV": 1.15}, "shares_at_the_fermi_level_percent": {"Ti 3d": 68, "Rh 4d": 7, "Ir 5d": 5, "the rest": 20}, "states_at_the_fermi_level_per_eV_per_atom_of_its_element": {"Ti 3d": 0.39, "Rh 4d": 0.15, "Ir 5d": 0.11}}, "structure": {"cell": {"a": 3.054, "c": 9.792}, "sites": [["Ti", "2g", 0, 0, 0.3378], ["Ti", "2h", 0.5, 0.5, 0.1615], ["Rh", "1a", 0, 0, 0], ["Ir", "1d", 0.5, 0.5, 0.5]], "relaxed_in": "r²SCAN", "starting_structure": "a calculated one from the Open Quantum Materials Database"}, "ground_state": {"method": "r²SCAN", "program": "our DFT code", "energy_above_hull_meV_per_atom": 0, "magnetic_order": "none"}, "notes_on_the_results": {"notes": ["Within 1.5 eV of the Fermi level the density of states, per eV and atom and averaged over about 0.1 eV, is highest (2.55) at +1.35 eV. Within 1.5 eV of the Fermi level it is lowest (0.37) at +0.15 eV."]}, "run_times": {"this_property": ["Our DFT code, r²SCAN single point with density of states (6 atoms, 576 k-points, 3,087-point k-mesh for the density of states): 33 s on 4 vCPUs (AMD EPYC)."]}}